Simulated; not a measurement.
{"formula": "LaCdTl", "space_group": "P6_3/mmc", "property": "Raman spectrum", "method": {"name": "harmonic modes at Γ, from force constants by displacements in r²SCAN", "program": "The DFT code, with our own scripts for the modes and their symmetries", "known_error": "In our tests on 8 metals, half of 23 measured Raman lines were met within 2.1%, but three were 13 to 15% off; none of those crystals had an imaginary mode at Γ."}, "notes": ["The lines' areas aren't calculated.", "Scattering by magnons is left out.", "The k-points can move a metal's low modes far: in our tests a denser mesh raised one by half in one metal, and made a large imaginary one real in another.", "The vibrations are calculated without spin–orbit coupling, which can shift them with such heavy atoms.", "The remaining notes are on the crystal's structure and ground state.", "A real form can lie above another if it is made at high pressure or temperature. DFT can also misrank two forms, as r²SCAN puts rutile above anatase, and hcp Co above bcc."], "caution": "Some of these results are doubtful; see the notes after them.", "values": {"lines_allowed_by_symmetry": 2, "strongest_line_cm-1": null, "strongest_line_percent_of_area": null, "strongest_line_efficiency_1e-9_per_cm_per_sr": null, "total_efficiency_1e-9_per_cm_per_sr": null, "lines": [{"frequency_cm-1": 59, "symmetry": "E2g", "kinetic_energy_and_motion": "Tl 68%, Cd 32%"}, {"frequency_cm-1": 139, "symmetry": "E2g", "kinetic_energy_and_motion": "Cd 68%, Tl 32%"}], "optical_modes_by_where_symmetry_allows_them": {"Raman": "2E2g", "infrared": "2A2u + 2E1u", "neither Raman nor infrared": "2B1g + B2u + E2u"}}, "structure": {"cell": {"a": 5.012, "c": 7.811}, "sites": [["La", "2a", 0, 0, 0], ["Cd", "2c", "1/3", "2/3", 0.25], ["Tl", "2d", "1/3", "2/3", 0.75]], "relaxed_in": "r²SCAN", "starting_structure": "a calculated one from the Materials Project"}, "ground_state": {"method": "r²SCAN", "program": "dft", "energy_above_hull_meV_per_atom": 57, "magnetic_order": "ferromagnetic"}, "notes_on_the_results": {"notes": ["In r²SCAN the crystal has no gap, so any laser would be in resonance.", "An imaginary frequency means that in r²SCAN the crystal would distort along that vibration. Moving the atoms along the vibration at 76i cm⁻¹ would lower the space group to P6_3mc.", "An imaginary mode, A2u at 76i cm⁻¹, isn't Raman-active, and so isn't among the lines.", "Its harmonic spectrum, by frozen waves, has a mode of 77i cm⁻¹ at Γ, so the crystal may distort at 0 K, and all of this is for the undistorted structure. r²SCAN can invent an imaginary mode in a magnetic metal: in our test it gave a stable ferromagnet (hcp Co) a large one, in two programs.", "The remaining notes are on the crystal's structure and ground state.", "The crystal lies 57 meV per atom above another structure of this formula, one from OQMD in space group P6_3mc.", "DFT often gives a metal weak moments that the real one lacks, so this one's may not be real."]}, "run_times": {"this_property": ["r²SCAN finite-difference Γ-point phonons with their ground state (6 atoms, 700 k-points, spin-polarised): 3.8 min on 16 vCPUs (Intel Xeon)."]}}